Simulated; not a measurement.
{"formula": "TlHgBr3", "space_group": "P2_1/m", "property": "electric field gradients and quadrupole couplings", "method": {"name": "r²SCAN+rVV10", "program": "dft", "known_error": "These runs use's own PAW data, which differ from the ground state's."}, "notes": ["The gradients are for atoms at rest. Vzz is the tensor's principal value of largest size. A coupling is the size of eQVzz/h, for the isotope's tabulated quadrupole moment Q (Stone, IAEA, INDC(NDS)-0833, 2021). A site's number counts its element's sites in the structure's order.", "Spin–orbit coupling is left out, which can move the gradients at and beside Tl and Hg. In our tests it moved some heavy elements' by next to nothing, and Bi's in Bi₂Se₃ by over half.", "We haven't compared a gradient at Tl and Hg with measurement, so the known error doesn't cover it.", "The remaining notes are on the crystal's structure and ground state.", "Without spin–orbit coupling, the gap in r²SCAN+rVV10 of a halide of Tl or Pb is typically about 10% too narrow."], "caution": "Some of these results are doubtful; see the notes after them.", "structure": {"cell": {"a": 8.461, "b": 4.592, "c": 8.618, "beta": 100.97}, "sites": [["Tl", "2e", 0.2286, 0.25, 0.329], ["Hg", "2e", 0.346, 0.25, 0.8083], ["Br", "2e", 0.0496, 0.25, 0.8077], ["Br", "2e", 0.6486, 0.25, 0.908], ["Br", "2e", 0.6435, 0.25, 0.4002]], "relaxed_in": "r²SCAN+rVV10", "starting_structure": "a calculated one from the Alexandria database"}, "values": {"sites": {"Tl": {"Vzz_1e21_V_per_m2": 5.77, "asymmetry": 0.41}, "Hg": {"Vzz_1e21_V_per_m2": -37.4, "asymmetry": 0.18, "Vzz_axis": "towards a neighbouring Br", "isotope": "201Hg", "quadrupole_coupling_size_MHz": 350, "highest_NQR_line_MHz": 176}, "Br1": {"Vzz_1e21_V_per_m2": 43.7, "asymmetry": 0.04, "isotope": "79Br", "quadrupole_coupling_size_MHz": 326, "highest_NQR_line_MHz": 163}, "Br2": {"Vzz_1e21_V_per_m2": 33.1, "asymmetry": 0.0, "isotope": "79Br", "quadrupole_coupling_size_MHz": 247, "highest_NQR_line_MHz": 124}, "Br3": {"Vzz_1e21_V_per_m2": -14.3, "asymmetry": 0.8, "isotope": "79Br", "quadrupole_coupling_size_MHz": 106, "highest_NQR_line_MHz": 58.6}}}, "ground_state": {"method": "r²SCAN+rVV10", "program": "dft", "energy_above_hull_meV_per_atom": 24, "magnetic_order": "none"}, "notes_on_the_results": {"notes": ["Where the asymmetry is near 1, Vzz's sign and axis say little.", "The remaining notes are on the crystal's structure and ground state.", "The crystal lies 24 meV per atom above another structure of this formula, one built by analogy with a form of TlCdBr₃, in space group Pnma."]}, "run_times": {"this_property": ["r²SCAN+rVV10 single point with electric field gradients (10 atoms, 120 k-points): 27 s on 4 vCPUs (Intel Xeon)."]}}